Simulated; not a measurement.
{"formula": "GeF3", "space_group": "Fm-3m", "property": "electric field gradients and quadrupole couplings", "method": {"name": "r²SCAN", "program": "dft", "known_error": "In our tests on 74 crystals, 83 quadrupole couplings of various elements lay typically 10% from the measured ones, and within 25% four times in five, though small ones can be far off."}, "notes": ["The gradients are for atoms at rest. Vzz is the tensor's principal value of largest size. A site's number counts its element's sites in the structure's order.", "The remaining notes are on the crystal's structure and ground state.", "The gap of a halide in r²SCAN is typically 25 to 35% too narrow, by our tests."], "caution": "The crystal's structure or ground state is in some doubt; see the notes after the results.", "structure": {"cell": {"a": 8.053}, "sites": [["Ge", "4a", 0, 0, 0], ["Ge", "4b", 0.5, 0.5, 0.5], ["F", "24e", 0.2241, 0, 0]], "relaxed_in": "r²SCAN", "starting_structure": "a calculated one, made by putting other elements into a structure from the Materials Project or the Crystallography Open Database and relaxing it with the learned potential PET-OMat"}, "values": {"sites": {"Ge1": {"Vzz_1e21_V_per_m2": 0.0}, "Ge2": {"Vzz_1e21_V_per_m2": 0.0}, "F": {"Vzz_1e21_V_per_m2": 17.0, "asymmetry": 0.0, "Vzz_axis": "along ⟨100⟩ (towards a neighbouring Ge)"}}}, "ground_state": {"method": "r²SCAN", "program": "dft", "energy_above_hull_meV_per_atom": 34, "magnetic_order": "none"}, "notes_on_the_results": {"notes": ["Among the atoms of F, Vzz lies along 3 different directions.", "By Löwdin's projections, F's p orbital along the axis of Vzz holds 1.71 electrons, and the two across it 1.95 each on average. These counts move charge from anions to cations, so they compare only between sites with like neighbours, and to about 0.03 electron. In our tests such counts followed large changes of a gradient, but not always those of about 10%.", "The remaining notes are on the crystal's structure and ground state.", "Only estimates put some other structures of this formula higher, so one may still be lower. They rest partly on a stored DFT result in the DFT code's r²SCAN+rVV10, shifted by a fit to the scale of the DFT code's r²SCAN, and partly on a structure that a learned potential relaxed, and DFT didn't."]}, "run_times": {"this_property": ["r²SCAN single point with electric field gradients (8 atoms, 7×7×7 k-mesh): 4 s on 4 vCPUs (AMD EPYC).", "r²SCAN single point (8 atoms, 7×7×7 k-mesh): 4 s on 4 vCPUs (AMD EPYC).", "Together these used 32 vCPU-seconds."]}}